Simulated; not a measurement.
{"formula": "Nb3Sb2Te5", "space_group": "I-43m", "property": "effective masses", "method": {"name": "r²SCAN without spin–orbit coupling or phonons, as the bare bands' conductivity masses, averaged over each edge's carriers at 300 K", "program": "The DFT code and BoltzTraP2 26.3.1", "known_error": "In our tests against HSE06 with spin–orbit coupling, r²SCAN's mean masses were 8% off for the electrons of 12 semiconductors and 13% off for the holes of nine, which were mostly too light."}, "notes": ["The distance to the next band is the least at one k-point, among the states within 0.1 eV of the edge.", "Spin–orbit coupling on its heavy atoms can change the masses markedly.", "Coordinates of k are in the reciprocal axes of the conventional cell."], "caution": "The crystal's structure or ground state is in some doubt; see the notes after the results.", "values": {"electron_mass_mₑ": 0.6, "electron_density_of_states_mass_mₑ": 0.88, "effective_density_of_conduction_states_at_300_K_per_cm3": 2.1e+19, "conduction_bottom_at": "P", "distance_to_the_next_conduction_band_eV": 0.25, "hole_mass_mₑ": 1.7, "hole_density_of_states_mass_mₑ": 5.2, "effective_density_of_valence_states_at_300_K_per_cm3": 3e+20, "valence_top_at": "near k = (0.88, 0.11, 0.01)", "distance_to_the_next_valence_band_eV": 0.0}, "structure": {"cell": {"a": 9.892}, "sites": [["Nb", "12e", 0.3429, 0, 0], ["Sb", "8c", 0.1659, 0.1659, 0.1659], ["Te", "8c", 0.3368, 0.3368, 0.3368], ["Te", "12d", 0.25, 0.5, 0]], "relaxed_in": "r²SCAN", "starting_structure": "a calculated one from the Materials Project"}, "ground_state": {"method": "r²SCAN", "program": "dft", "energy_above_hull_meV_per_atom": 6, "magnetic_order": "none"}, "notes_on_the_results": {"notes": ["The remaining notes are on the crystal's structure and ground state.", "Without spin–orbit coupling, a narrow gap in r²SCAN of a compound of Sb, Te, Hg or Tl can be too wide as well as too narrow."]}, "run_times": {"this_property": ["r²SCAN single point with band energies, 2 runs (20 atoms, 3×3×3 k-mesh): 14 s (bands at 1 k-point) and 23 s (bands at 10 k-points) on 4 vCPUs (AMD EPYC).", "r²SCAN single point with band energies, 5 runs (20 atoms, 3×3×3 k-mesh): from 30 s (bands at 62 k-points) to 1.9 min (bands at 320 k-points) on 16 vCPUs (AMD EPYC), summing to 5.9 min.", "BoltzTraP2, band interpolation and Boltzmann transport (20 atoms, 12 bands, 279 irreducible k-points): 9 s on 4 vCPUs (AMD EPYC).", "Together these used 97 vCPU-minutes."]}}